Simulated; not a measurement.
{"formula": "WCr4Pt", "space_group": "F-43m", "property": "a calculation that gave no result", "of": {"calculation": "magnetocrystalline anisotropy", "settings": {"functional": "r2SCAN", "self-consistent": false}}, "method": {"name": "magnetocrystalline anisotropy, for the crystal as relaxed in r²SCAN", "program": "dft"}, "caution": "The crystal's structure or ground state is in some doubt; see the notes after the results.", "structure": {"cell": {"a": 6.73}, "sites": [["W", "4a", 0, 0, 0], ["Cr", "16e", 0.6263, 0.6263, 0.6263], ["Pt", "4c", 0.25, 0.25, 0.25]], "relaxed_in": "r²SCAN", "starting_structure": "a calculated one from the Alexandria database"}, "ground_state": {"method": "r²SCAN", "program": "dft", "energy_above_hull_meV_per_atom": 332, "magnetic_order": "antiferromagnetic", "kind_of_order_is_decided_in_this_method": false}, "notes_on_the_results": {"notes": ["The anisotropy is not settled, since the spins' response to spin–orbit coupling comes out unstable. An unstable response may be the method's fault, or the calculated collinear order may be no minimum.", "The remaining notes are on the crystal's structure and ground state.", "The magnetic order is undecided, since the lowest states are too close to rank with confidence. DFT often gives a metal weak moments that the real one lacks, so this one's may not be real.", "In its magnetic order, a distortion strains the crystal by up to 0.6%, which is averaged out in the structure that is given."]}, "run_times": {"this_calculation": ["r²SCAN single point with force-theorem magnetic anisotropy, stopped by an error, 3 runs (6 atoms, 8×8×8 k-mesh, spin-polarised): 48 s to 1.8 min each on 16 vCPUs (Intel Xeon), summing to 3.5 min."]}}